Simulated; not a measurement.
{"formula": "NdGaO3", "space_group": "Pnma", "property": "the electronic and static permittivities, Born charges and optical vibrations at Γ", "method": {"name": "the dielectric response, starting from the crystal as relaxed in r²SCAN+D3", "program": "our DFT code", "run_in": "r²SCAN+D3", "as_run": ["Our DFT code calculated the response to a field and the vibrations at Γ by perturbation theory in r²SCAN+D3, for the relaxed crystal."], "by_quantity": ["birefringence: r²SCAN+D3, of the electrons alone, at long wavelengths; in size", "refractive index: r²SCAN+D3, of the electrons alone, at long wavelengths"], "in_general": "Perturbation theory gives the electronic permittivity and, except in most magnets, the Born charges. Where it can't take the ground state's functional, another stands in. Harmonic vibrations give the ions' part. Against measurements, r²SCAN's electronic permittivity was typically 5% off (HSE06's 2%), at worst 31% high or 66% low, and the top frequency 3%. Across 120 crystals, r²SCAN's static permittivity was typically 4% off below 20, and 21% above. Our DFT code gives the electrons' response and force constants. A repeat uses VASP. Our own scripts take slopes where runs give only forces or Berry phases, impose symmetry and sum rules, find the modes, and apply Gonze and Lee's formulas.", "caveats": ["Our PAW files hold the 4f electrons of Nd in the core, as those of a trivalent ion, so its 4f moments and levels are left out unless a method treats that shell by name."]}, "notes": ["Our DFT code calculated the response to a field and the vibrations at Γ by perturbation theory in r²SCAN+D3, for the relaxed crystal."], "values": {"electronic_permittivity": 4.45, "static_permittivity": 19.7, "refractive_index": 2.11, "birefringence": 0.039, "lowest_optical_vibration_at_Γ_in_cm⁻¹": 96, "highest_vibration_at_Γ_without_the_longitudinal_shift_in_cm⁻¹": 707, "highest_vibration_at_Γ_with_the_longitudinal_shift_in_cm⁻¹": 707}, "structure": {"cell": {"a": 5.494, "b": 7.699, "c": 5.422}, "sites": [["Nd", "4c", 0.0433, 0.25, 0.4897], ["Ga", "4a", 0, 0, 0], ["O", "4c", 0.4832, 0.25, 0.5796], ["O", "8d", 0.2124, 0.5427, 0.7131]], "relaxed_in": "r²SCAN+D3", "starting_structure": "a measured one from the Crystallography Open Database"}, "notes_on_the_results": {"notes": ["Electronic permittivity ε∞, with the ions held: 4.45 along a, 4.37 along b and 4.54 along c, with a mean of 4.45. Well below the gap and above the vibrations, the mean gives a refractive index of 2.110, and the birefringence is 0.039.", "Born charges in e, as means over directions: Nd +4.07, Ga +3.33, O1 −2.47 (principal values −2.66, −2.65 and −2.09), O2 −2.46 (principal values −2.74, −2.40 and −2.25).", "Static permittivity, with the ions free and the cell held: 20.2 along a, 19.0 along b and 20.1 along c, with a mean of 19.7. Of the 15.3 that the ions add to the mean, 1.74 comes from the vibration at 285 cm⁻¹ (kinetic energy 63% O and 33% Ga), 1.69 from that at 276 cm⁻¹ (61% Ga and 39% O) and 1.56 from that at 288 cm⁻¹ (69% O and 26% Ga). The lowest vibration that adds 0.1 or more is at 122 cm⁻¹ (77% Nd and 20% Ga), and adds 0.19. The polar vibrations' mean frequency, weighted by what each adds and taken over inverse squares, is 243 cm⁻¹.", "Optical vibrations at Γ, without the longitudinal shift, run from 96 to 707 cm⁻¹, and number 57. The lowest one's kinetic energy is 89% Nd, and the highest one's 100% O. With the field that a long polar wave brings, the polar vibrations reach 660 cm⁻¹ at most, so the highest frequency is still the 707 of one that isn't polar."]}, "run_times": {"this_calculation": ["Our DFT code, r²SCAN+D3 DFPT Γ-point phonons, permittivity and Born charges with their ground state (20 atoms, 36 k-points, 144-point k-mesh for the field's response in a reduced basis): 7.0 min on 16 vCPUs (Intel Xeon)."]}}